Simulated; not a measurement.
{"formula": "La2C2O", "space_group": "C2/c", "property": "electric field gradients and quadrupole couplings", "method": {"name": "r²SCAN", "program": "dft", "known_error": "In our tests on 74 crystals, 83 quadrupole couplings of various elements lay typically 10% from the measured ones, and within 25% four times in five, though small ones can be far off."}, "notes": ["The gradients are for atoms at rest. Vzz is the tensor's principal value of largest size. A coupling is the size of eQVzz/h, for the isotope's tabulated quadrupole moment Q (Stone, IAEA, INDC(NDS)-0833, 2021)."], "caution": "Some of these results are doubtful; see the notes after them.", "values": {"sites": {"La": {"Vzz_1e21_V_per_m2": 21.3, "asymmetry": 0.58, "Vzz_axis": "at 82° to its shortest bond (to O)", "isotope": "139La", "quadrupole_coupling_size_MHz": 106, "highest_NQR_line_MHz": 21.9}, "C": {"Vzz_1e21_V_per_m2": -4.83, "asymmetry": 0.11}, "O": {"Vzz_1e21_V_per_m2": 1.71, "asymmetry": 0.12, "isotope": "17O", "quadrupole_coupling_size_MHz": 1.06, "highest_NQR_line_MHz": 0.316}}}, "structure": {"cell": {"a": 13.701, "b": 4.364, "c": 6.747, "beta": 108.81}, "sites": [["La", "8f", 0.1289, 0.1673, 0.0951], ["C", "8f", 0.2257, 0.3701, 0.5206], ["O", "4e", 0, 0.9597, 0.25]], "relaxed_in": "r²SCAN", "starting_structure": "a calculated one from the Alexandria database"}, "ground_state": {"method": "r²SCAN", "program": "dft", "energy_above_hull_meV_per_atom": 63, "magnetic_order": "none"}, "notes_on_the_results": {"notes": ["At C and O, a coarser mesh of k-points may change the gradient by up to a quarter, or by 0.04 × 10²¹ V/m² where it is small."]}, "run_times": {"this_property": ["r²SCAN single point with electric field gradients, 2 runs (10 atoms): 15 s (1,024 k-points) and 28 s (2,160 k-points) on 16 vCPUs (AMD EPYC)."]}}